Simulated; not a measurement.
{"material": "amorphous SiO₂/largely crystalline HfO₂ with an oxide layer of 75% Ac and 25% Pm", "family": "dipole layers between amorphous silica and largely crystalline hafnia", "design": {"dopant": "Ac", "codopant": "Pm", "share": 25}, "added_cations_1e14_per_cm2": {"Ac": 5.44, "Pm": 1.81}, "method": "Learned potentials made this structure. NEP89 quenched the two films, and PET-MAD relaxed them, and then, with every mass set to 25 u, melted the middle of the stack at 5000 K, held it at 3200 K for 4.5 ps, cooled it to 1400 K in 9 ps and then to 100 K, and relaxed it. r²SCAN in our DFT code at 500 eV (PAW, Γ point, dipole correction) then relaxed it for up to 12 steps, towards 0.12 eV/Å. Atoms tagged 0 stayed where the potentials put them, and those tagged 2 moved as one body. The undoped stacks' and crystalline oxides' values were calculated beforehand in our DFT code, with the same PAW files. A threshold shift is the vacuum step of a blank, which is the same stack with a layer of HfO₂, less this stack's. The learned potential is poor for open 4f shells, so it melted La in place of Pm, and only the DFT relaxation tells the two apart. There Pm is trivalent, with its 4f electrons held in the core, so their levels are left out of the gap.", "check_against_measurements": "This method missed its check: for six elements, differences between mean shifts were 0.32 V off, where 0.25 was allowed and predicting no change gives 0.44. That supports a large change's direction, and not its size. The other quantities are unchecked. No measured shift was compared for Ac. No measured shift was compared for Pm.", "limits": "There is no silicon channel, gate metal or fixed charge, and the layer was put at the interface by hand. The potentials have no explicit long-range electrostatics. PET-MAD's energies favour large dipoles more than r²SCAN's do, so it probably exaggerates differences between layers. The slab's free faces can set its gap. The melt's height is fixed by an assumed volume for each oxide, which the added thickness mostly repeats.", "note": "This is one small glass. Its step scatters from glass to glass by 0.6 to 1.2 V, depending on the layer, so only the mean of many is a prediction. A state's shares are as our DFT code divides it among the atoms, and another division would give other shares.", "caution": "Some of these results are doubtful; see the notes after them.", "zero_of_the_shifts": "The blank only adds HfO₂ to HfO₂, which should shift nothing, yet its vacuum step lies 0.26 ± 0.05 V from that of the stack with no layer, for an unknown cause. So the zero of these shifts is unsure by about that much, and those from the blank were mostly more negative than the measured ones.", "threshold_shift_of_all_cells_V": {"mean": -0.536, "standard_error": 0.059, "cells": 127, "mean_from_the_stack_with_no_layer": -0.267}, "r2SCAN": {"vacuum_step_hafnia_less_silica_eV": -1.072, "slab_gap_eV": 3.873, "highest_filled_state_shares": {"O": 0.93, "Si": 0.0, "Hf": 0.02, "Pm": 0.0, "Ac": 0.05}, "lowest_empty_state_shares": {"O": 0.39, "Si": 0.0, "Hf": 0.61, "Pm": 0.0, "Ac": 0.0}, "threshold_shift_V": -0.605, "largest_force_left_eV_per_angstrom": 0.063, "dopants": {"Ac": {"effective_coordination_number": 5.67, "oxygen_bond_angstrom": 2.533, "share_of_its_oxygens_on_Si": 0.46, "share_of_its_oxygens_on_Hf": 0.46}, "Pm": {"effective_coordination_number": 5.4, "oxygen_bond_angstrom": 2.384, "share_of_its_oxygens_on_Si": 0.7, "share_of_its_oxygens_on_Hf": 0.3}}, "Si_O_Si_bridges": 42, "oxygens_on_one_Si": 12, "O_O_bonds": 0}, "structure_from_the_learned_potentials": {"cell_angstrom": [10.5, 10.5, 29.0], "elements": "O O O O Si O O Si Si Si O O Si O O O O Si Si O O O O O Si Si O Si O O O O O Si Si Si O Si Si Si Si O O O O O O Si O O O O O O O O O O Si Si Si O O Si O O Si O O O Si O O O Hf O O Hf O O O Hf O O Hf O Hf Hf O O O O Hf Hf Hf O O O Hf Hf O O O O O O O Hf Hf Hf Hf O O Hf Hf O O O O Hf O O Hf Hf O Hf O Hf O O O Hf O O O O O O Hf O O O O O Pm Ac O Ac Ac Pm Ac O O O Ac O O O O O O O Ac O", "tags": "01001011111001110110111010011010100000000111001001101010000100000110111021211212122221222112111221122222221111111222111112112112121212122222121111111111111111111111", "positions_angstrom": [[6.782, 2.084, 7.251], [9.139, 8.319, 10.618], [2.41, 1.189, 8.049], [6.141, 0.869, 5.012], [3.22, 4.909, 13.604], [6.708, 7.78, 6.28], [5.86, 8.328, 14.242], [10.458, 2.011, 10.714], [10.483, 5.095, 9.529], [4.981, 8.739, 12.976], [4.291, 2.248, 12.169], [4.824, 8.987, 5.132], [7.979, 6.825, 6.698], [4.74, 5.426, 14.038], [6.943, 7.032, 10.198], [1.083, 5.888, 10.36], [10.348, 5.186, 7.933], [2.372, 0.463, 9.498], [8.442, 7.22, 9.643], [9.706, 1.882, 7.654], [1.384, 1.335, 10.409], [2.298, 6.203, 13.85], [9.036, 5.739, 10.007], [5.014, 4.557, 7.448], [5.178, 10.333, 10.493], [10.426, 5.354, 6.318], [1.465, 5.712, 5.866], [6.08, 4.606, 13.508], [2.031, 9.385, 9.163], [2.702, 5.34, 8.144], [10.372, 3.553, 10.128], [10.083, 3.88, 5.761], [10.156, 2.134, 12.28], [9.359, 0.531, 8.488], [7.016, 2.098, 5.638], [4.957, 0.007, 5.74], [5.346, 5.989, 5.19], [6.513, 0.741, 8.108], [1.21, 9.049, 7.772], [5.143, 7.518, 5.8], [9.977, 2.309, 6.107], [5.227, 8.894, 9.711], [8.751, 9.057, 13.36], [2.902, 3.569, 14.395], [9.336, 6.486, 5.822], [7.905, 10.429, 8.127], [3.68, 0.364, 10.389], [2.366, 6.455, 7.017], [0.948, 1.643, 5.772], [5.546, 10.023, 12.063], [6.093, 0.896, 9.677], [7.331, 5.355, 6.887], [3.255, 4.685, 11.984], [8.602, 1.874, 5.298], [4.213, 3.672, 9.803], [1.222, 7.476, 7.562], [6.362, 3.542, 5.238], [3.753, 7.246, 6.663], [2.174, 0.802, 6.452], [5.407, 7.401, 10.306], [5.979, 4.816, 6.168], [10.334, 9.829, 8.047], [5.356, 10.391, 7.337], [4.13, 4.898, 8.765], [1.809, 9.721, 6.424], [4.562, 6.265, 9.561], [4.412, 3.63, 11.429], [3.577, 0.885, 5.632], [9.378, 1.014, 10.022], [4.812, 7.506, 11.834], [9.664, 8.406, 12.211], [8.545, 7.534, 8.018], [7.598, 5.763, 22.162], [3.485, 9.032, 13.503], [2.346, 6.882, 22.459], [2.412, 7.18, 20.284], [0.623, 7.119, 18.381], [9.348, 1.63, 22.46], [9.203, 9.632, 19.541], [7.595, 8.289, 21.97], [9.831, 3.764, 14.634], [4.096, 4.298, 23.559], [4.088, 3.041, 21.976], [5.846, 8.254, 23.922], [2.345, 1.633, 22.46], [6.981, 4.306, 18.497], [5.848, 6.88, 22.454], [4.095, 9.547, 23.556], [2.348, 5.448, 23.988], [0.781, 9.857, 18.112], [8.886, 9.482, 16.502], [0.593, 8.288, 21.972], [7.632, 8.461, 19.906], [2.28, 0.583, 18.7], [3.9, 3.209, 19.92], [5.849, 5.446, 23.982], [0.594, 3.039, 21.977], [5.804, 7.149, 20.259], [5.552, 0.841, 18.215], [5.847, 1.631, 22.458], [9.347, 3.003, 23.93], [2.344, 8.255, 23.928], [5.846, 0.195, 23.985], [2.347, 0.197, 23.986], [4.096, 0.516, 22.166], [7.596, 3.038, 21.974], [4.326, 4.843, 18.905], [9.471, 5.896, 18.517], [7.721, 2.911, 19.834], [0.502, 3.206, 19.837], [4.098, 8.567, 19.776], [9.513, 1.615, 16.154], [9.405, 1.868, 20.349], [0.596, 9.544, 23.557], [7.597, 9.543, 23.555], [9.347, 0.193, 23.987], [0.718, 1.928, 18.245], [2.334, 9.669, 20.138], [4.031, 7.298, 18.219], [9.47, 0.345, 17.749], [7.693, 7.174, 18.367], [7.597, 0.514, 22.168], [2.367, 5.834, 18.651], [5.888, 6.04, 18.395], [9.345, 8.252, 23.925], [0.559, 8.546, 19.796], [1.892, 1.143, 15.142], [7.598, 4.297, 23.555], [5.77, 2.111, 20.162], [9.345, 5.446, 23.984], [7.669, 1.508, 18.303], [0.597, 4.295, 23.561], [2.294, 1.841, 20.343], [5.845, 3.006, 23.926], [6.048, 9.666, 19.466], [0.597, 0.512, 22.167], [0.598, 5.761, 22.168], [2.345, 3.005, 23.932], [9.348, 6.88, 22.455], [4.088, 8.291, 21.972], [9.231, 4.341, 19.84], [4.095, 5.765, 22.167], [0.631, 4.598, 18.256], [9.388, 7.167, 20.336], [2.022, 7.407, 11.831], [7.918, 7.563, 15.388], [5.894, 6.384, 16.456], [9.447, 4.634, 12.609], [1.142, 3.437, 16.09], [3.864, 7.211, 15.708], [10.401, 0.467, 14.125], [8.929, 5.528, 16.661], [2.216, 4.357, 20.12], [7.437, 5.431, 13.767], [4.171, 1.376, 14.375], [3.94, 9.999, 18.16], [5.842, 4.352, 11.892], [10.111, 6.901, 12.68], [0.576, 9.238, 12.206], [5.715, 1.159, 16.324], [6.16, 3.206, 14.308], [3.83, 2.042, 18.266], [7.784, 3.342, 16.111], [2.622, 5.568, 16.674]]}, "structure_after_r2SCAN": {"cell_angstrom": [10.5, 10.5, 29.0], "elements": "O O O O Si O O Si Si Si O O Si O O O O Si Si O O O O O Si Si O Si O O O O O Si Si Si O Si Si Si Si O O O O O O Si O O O O O O O O O O Si Si Si O O Si O O Si O O O Si O O O Hf O O Hf O O O Hf O O Hf O Hf Hf O O O O Hf Hf Hf O O O Hf Hf O O O O O O O Hf Hf Hf Hf O O Hf Hf O O O O Hf O O Hf Hf O Hf O Hf O O O Hf O O O O O O Hf O O O O O Pm Ac O Ac Ac Pm Ac O O O Ac O O O O O O O Ac O", "tags": "01001011111001110110111010011010100000000111001001101010000100000110111021211212122221222112111221122222221111111222111112112112121212122222121111111111111111111111", "positions_angstrom": [[6.782, 2.084, 7.251], [9.098, 8.4, 10.558], [2.41, 1.189, 8.049], [6.141, 0.869, 5.012], [3.084, 4.956, 13.533], [6.708, 7.78, 6.28], [5.695, 8.413, 14.252], [10.462, 2.06, 10.705], [10.535, 5.147, 9.526], [4.861, 8.723, 12.926], [4.271, 2.253, 12.102], [4.824, 8.987, 5.132], [7.979, 6.825, 6.698], [4.576, 5.566, 13.957], [6.95, 7.014, 10.205], [1.12, 5.996, 10.302], [10.348, 5.186, 7.933], [2.354, 0.469, 9.501], [8.438, 7.245, 9.638], [9.706, 1.882, 7.654], [1.381, 1.361, 10.404], [2.131, 6.215, 13.812], [9.068, 5.779, 9.982], [5.014, 4.557, 7.448], [5.167, 10.34, 10.484], [10.426, 5.354, 6.318], [1.465, 5.712, 5.866], [5.926, 4.742, 13.472], [2.019, 9.39, 9.163], [2.702, 5.34, 8.144], [10.424, 3.598, 10.097], [10.083, 3.88, 5.761], [10.104, 2.199, 12.248], [9.359, 0.531, 8.488], [7.016, 2.098, 5.638], [4.957, 0.007, 5.74], [5.346, 5.989, 5.19], [6.513, 0.741, 8.108], [1.21, 9.049, 7.772], [5.143, 7.518, 5.8], [9.977, 2.309, 6.107], [5.259, 8.904, 9.698], [8.619, 9.094, 13.259], [2.822, 3.62, 14.34], [9.336, 6.486, 5.822], [7.905, 10.429, 8.127], [3.676, 0.368, 10.354], [2.366, 6.455, 7.017], [0.948, 1.643, 5.772], [5.449, 10.025, 12.069], [6.095, 0.904, 9.675], [7.331, 5.355, 6.887], [3.159, 4.685, 11.928], [8.602, 1.874, 5.298], [4.188, 3.665, 9.778], [1.222, 7.476, 7.562], [6.362, 3.542, 5.238], [3.753, 7.246, 6.663], [2.174, 0.802, 6.452], [5.408, 7.402, 10.284], [5.979, 4.816, 6.168], [10.334, 9.829, 8.047], [5.356, 10.391, 7.337], [4.13, 4.898, 8.765], [1.809, 9.721, 6.424], [4.599, 6.278, 9.489], [4.351, 3.653, 11.405], [3.577, 0.885, 5.632], [9.378, 1.059, 10.004], [4.789, 7.489, 11.794], [9.595, 8.463, 12.156], [8.545, 7.534, 8.018], [7.512, 6.008, 22.026], [3.329, 8.895, 13.405], [2.26, 7.127, 22.323], [2.345, 7.402, 20.153], [0.552, 7.338, 18.259], [9.262, 1.876, 22.324], [9.108, 9.836, 19.41], [7.51, 8.534, 21.834], [9.63, 3.908, 14.505], [4.01, 4.544, 23.423], [4.002, 3.287, 21.84], [5.76, 8.5, 23.786], [2.26, 1.878, 22.324], [6.892, 4.527, 18.417], [5.762, 7.126, 22.318], [4.01, 9.793, 23.421], [2.263, 5.693, 23.853], [0.7, 10.062, 18.007], [8.953, 9.745, 16.297], [0.507, 8.534, 21.837], [7.546, 8.664, 19.762], [2.205, 0.796, 18.53], [3.824, 3.41, 19.777], [5.764, 5.692, 23.846], [0.508, 3.284, 21.842], [5.723, 7.371, 20.134], [5.486, 1.034, 18.102], [5.761, 1.876, 22.323], [9.261, 3.248, 23.794], [2.258, 8.5, 23.792], [5.76, 0.44, 23.849], [2.262, 0.442, 23.85], [4.01, 0.761, 22.03], [7.51, 3.284, 21.838], [4.253, 5.077, 18.842], [9.402, 6.105, 18.397], [7.636, 3.116, 19.708], [0.424, 3.421, 19.705], [4.009, 8.776, 19.612], [9.418, 1.88, 16.116], [9.328, 2.084, 20.236], [0.51, 9.789, 23.421], [7.511, 9.788, 23.419], [9.261, 0.439, 23.851], [0.625, 2.134, 18.141], [2.257, 9.89, 19.994], [3.954, 7.523, 18.034], [9.403, 0.578, 17.638], [7.604, 7.402, 18.203], [7.511, 0.759, 22.032], [2.294, 6.029, 18.524], [5.803, 6.241, 18.267], [9.26, 8.497, 23.789], [0.484, 8.774, 19.649], [1.758, 1.218, 15.223], [7.512, 4.542, 23.419], [5.688, 2.333, 20.071], [9.26, 5.691, 23.848], [7.585, 1.71, 18.213], [0.511, 4.541, 23.426], [2.225, 2.048, 20.206], [5.76, 3.252, 23.791], [5.974, 9.87, 19.341], [0.511, 0.758, 22.031], [0.513, 6.006, 22.032], [2.259, 3.251, 23.796], [9.263, 7.125, 22.319], [4.002, 8.536, 21.836], [9.148, 4.543, 19.708], [4.01, 6.01, 22.031], [0.555, 4.82, 18.161], [9.296, 7.381, 20.209], [1.86, 7.457, 11.922], [7.833, 7.711, 15.308], [5.799, 6.437, 16.331], [9.187, 4.663, 12.456], [0.979, 3.617, 15.963], [3.813, 7.243, 15.554], [10.227, 0.525, 14.166], [8.899, 5.72, 16.556], [2.142, 4.558, 19.998], [7.27, 5.575, 13.754], [4.053, 1.456, 14.347], [3.87, 10.201, 18.043], [5.752, 4.445, 11.855], [10.046, 6.948, 12.585], [0.505, 9.289, 12.195], [5.702, 1.218, 16.228], [5.965, 3.348, 14.272], [3.778, 2.26, 18.121], [7.652, 3.562, 16.01], [2.569, 5.69, 16.589]]}, "notes_on_the_results": {"known_limit": "Where our DFT code holds a lanthanide's 4f shell in the core, it uses pslibrary's PAW files with an added f projector. That projector was set by agreement with VASP, so a repeat in VASP isn't wholly independent. "}, "run_times": ["melt and quench of 2 cells with the learned potential PET-MAD, 64 runs (164 atoms): 2,032 to 6,404 s each on 4 vCPUs (AMD EPYC, Intel Xeon).", "r²SCAN relaxation in our DFT code, 127 runs (164 atoms): 385 to 2,608 s each on 16 vCPUs (AMD EPYC, Intel Xeon).", "HSE06 single point in our DFT code, 4 runs (164 atoms): 927 to 1,540 s each on 16 vCPUs (AMD EPYC)."]}